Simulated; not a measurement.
{"formula": "La2FeN3", "space_group": "C2/c", "property": "orbital make-up of the electronic states", "method": {"name": "r²SCAN, with Löwdin's projections of the states", "program": "our DFT code", "known_error": "In our tests on 61 crystals, our DFT code and VASP agreed within 0.05 eV on a centre and 1 point on a share nine times in ten, but another choice of orbitals often changes a share by 10 to 60% of itself, and typically moves a centre by 0.1 eV, or by 0.3 for an early metal's d and 0.7 for a metal's p."}, "notes": ["Our DFT code projects the states on free atoms' orbitals, made orthogonal by Löwdin's method, and our own script averages over energy, so counts and shares are approximate.", "A shell's centre is the mean energy of the middle 80% of its filled states, over all its element's atoms, and its marks are the means around their 10% and 90% points. Its count includes its share of the bonds, so a formally empty shell has one too.", "What a shell has below the lowest energy that is counted, as in the 2s bands of N, O and F, is left out, so its count can be short.", "Energies are from the valence-band top, and states are counted down to −12 eV. A shell may have gaps between its marks, so its centre is a mean and needn't be a level. Weight in a distant band can pull a mark far out, and the centre too.", "The shares of the highest filled and the lowest empty state are means over any states that are degenerate with them. Those within 0.3 eV can differ, since a flatter band nearby can outweigh that state.", "The rest of the states lies in shells that aren't named, such as most elements' outer s, or in no orbital, as between the atoms. Most metals' empty p shells aren't projected on, so their neighbours' counts and shares take in part of that weight.", "The d shell of La is wide enough to take in part of the neighbours' states, so its weight in the filled states can be too high.", "The f shell of La is empty in the free atom, so its count is mixed in from other states, and its weight in the filled states depends much on the projection.", "r²SCAN puts the empty f levels of La too low, so their share of the lowest empty states can be too high.", "The remaining notes are on the crystal's structure and ground state.", "r²SCAN can choose the wrong magnetic order, or give one to a crystal that really has none."], "caution": "The crystal's structure or ground state is in some doubt; see the notes after the results.", "values": {"filled_shells": {"La 5d": {"electrons_per_atom": 1.4, "centre_eV": -2.48, "lower_mark_eV": -4.4, "upper_mark_eV": -0.7}, "La 4f": {"electrons_per_atom": 0.2, "centre_eV": -1.59, "lower_mark_eV": -3.7, "upper_mark_eV": -0.3}, "Fe 3d": {"electrons_per_atom": 6.1, "centre_eV": -3.43, "lower_mark_eV": -5.1, "upper_mark_eV": -0.6}, "N 2p": {"electrons_per_atom": 4.1, "centre_eV": -2.52, "lower_mark_eV": -4.8, "upper_mark_eV": -0.7}}, "shares_within_0.3_eV_of_the_valence_band_top_percent": {"N 2p": 49, "Fe 3d": 29, "La 5d": 12, "La 4f": 5, "the rest": 5}, "shares_within_0.3_eV_of_the_conduction_band_bottom_percent": {"La 5d": 51, "Fe 3d": 28, "N 2p": 11, "La 4f": 5, "the rest": 5}, "shares_of_the_highest_filled_state_percent": {"N 2p": 52, "Fe 3d": 29, "La 5d": 8, "La 4f": 6, "the rest": 5}, "shares_of_the_lowest_empty_state_percent": {"La 5d": 59, "Fe 3d": 28, "N 2p": 6, "La 4f": 3, "the rest": 4}}, "structure": {"cell": {"a": 5.531, "b": 10.993, "c": 12.009, "beta": 93.23}, "sites": [["La", "8f", 0.236, 0.2049, 0.3489], ["La", "8f", 0.241, 0.1047, 0.9283], ["Fe", "8f", 0.2236, 0.5002, 0.8309], ["N", "4e", 0, 0.3972, 0.25], ["N", "4e", 0, 1.0024, 0.25], ["N", "8f", 0.1851, 0.3241, 0.8693], ["N", "8f", 0.2272, 0.0988, 0.5355]], "relaxed_in": "r²SCAN", "starting_structure": "a calculated one from the Alexandria database"}, "ground_state": {"method": "r²SCAN", "program": "our DFT code", "energy_above_hull_meV_per_atom": 0, "magnetic_order": "antiferromagnetic"}, "notes_on_the_results": {"notes": ["The remaining notes are on the crystal's structure and ground state.", "Without a U, the gap in r²SCAN of a compound with moments on an open d shell can be several times too narrow."]}, "run_times": {"this_property": ["Our DFT code, r²SCAN single point with density of states (24 atoms, 108 k-points, 605-point k-mesh for the density of states, spin-polarised): 5.8 min on 16 vCPUs (AMD EPYC)."]}}